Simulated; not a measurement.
{"formula": "Rh2Si", "space_group": "Pnma", "property": "relaxed structure and ground state", "method": {"name": "vdW-DF3-opt2", "program": "VASP 6.6.1", "in_general": "The crystal is relaxed with density functional theory in VASP, a plane-wave PAW code, using vdW-DF3-opt2, a nonlocal van der Waals functional, with spin. DFT starts from a learned potential's guess (PET-MAD or PET-OMat) where that lies near the starting structure, and from the starting structure too where the guess goes far. A few collinear magnetic orders are tried wherever a moment survives, and the relaxation keeps the starting symmetry unless such an order lowers it. All this is at 0 K, for perfectly ordered crystals, without zero-point energy, spin–orbit coupling or a Hubbard U. VASP gives the energies, forces and stresses, and our own optimiser moves the atoms and the cell, with the stress corrected for the finite cutoff."}, "values": {"volume_Å3_per_atom": 13.22, "density_g_per_cm3": 9.8, "formation_energy_eV_per_atom": -0.703, "band_gap_eV": 0.0, "magnetic_order": "none"}, "structure": {"cell": {"a": 5.428, "b": 3.943, "c": 7.411}, "sites": [["Rh", "4c", 0.0262, 0.25, 0.1982], ["Rh", "4c", 0.1596, 0.25, 0.5704], ["Si", "4c", 0.2196, 0.25, 0.8949]], "relaxed_in": "vdW-DF3-opt2", "starting_structure": "a calculated one from the Materials Project", "before_relaxation": {"space_group": "Pnma", "cell": {"a": 5.457, "b": 3.926, "c": 7.376}, "sites": [["Rh", "4c", 0.027, 0.25, 0.1964], ["Rh", "4c", 0.159, 0.25, 0.5699], ["Si", "4c", 0.2232, 0.25, 0.8937]]}}, "notes_on_the_results": {"notes": ["Relaxed Rh₂Si: space group Pnma, 12 atoms in the primitive cell, 13.22 Å³ per atom, 9.80 g/cm³", "Neighbours: Rh1 has 5 Si (3 at 2.48 and 2 at 2.81 Å) and 8 Rh at 2.77 to 2.85 Å. Rh2 has 5 Si (4 at 2.40 to 2.45 and 1 at 3.05 Å) and 8 Rh at 2.77 to 2.85 Å. Si has 10 Rh (7 at 2.40 to 2.48 and 3 at 2.81 to 3.05 Å). The shortest Si–Si distance is 3.46 Å.", "Formation energy: −0.703 eV per atom, from fcc Rh (space group Fm-3m) and Si (space group Fd-3m).", "Magnetism: no moments. No lower state came from starting with parallel or opposed spins.", "Band gap (vdW-DF3-opt2): none, so it is a metal. The density of states at the Fermi level, averaged over about 0.1 eV, is 0.80 per eV per atom."]}, "run_times": {"this_calculation": ["VASP, vdW-DF3-opt2 single point, 9 runs (12 atoms): from 73 s (144 k-points, light settings) to 2.6 min (280 k-points) on 16 vCPUs, summing to 19 min.", "The learned potential PET-OMat, finite-difference Hessian to precondition DFT's relaxation (12 atoms): 7 s on 4 vCPUs (Intel Xeon).", "VASP, vdW-DF3-opt2 relaxation (12 atoms, 120 k-points, 5 steps): 4.6 min on 16 vCPUs (AMD EPYC).", "VASP, vdW-DF3-opt2 single point with band energies (12 atoms, 280 k-points, bands at 150 k-points): 3.9 min on 16 vCPUs (AMD EPYC).", "Together these used 7.4 vCPU-hours."]}}